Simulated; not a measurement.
{"formula": "LaAgTiO4", "space_group": "P4/nmm", "property": "surface energy and band edges", "of": {"face": "(0 0 1)", "termination": "Ag, with O at 0.26 Å beneath it as cut"}, "method": {"name": "r²SCAN on a slab, with HSE06 for the band edges that are marked so", "program": "dft", "known_error": "In our tests on ten faces, ionisation energies were on average 0.4 eV off in HSE06 and 0.8 in r²SCAN, and up to 1.1 and 1.7 too low (MgO), and seven faces' affinities 0.3 and 0.4 eV off on average, and up to 0.9 and 1.2; the surface energy is untested."}, "notes": ["The band edges are the crystal's own, and leave out the face's states in the gap.", "The cut breaks 14.5 Ag–O (2.32 Å) bonds per nm², for the two new faces together.", "The slab is bare and stoichiometric. A learned potential (PET-OMat) chose its cut and starting positions, from which r²SCAN relaxed it, with its middle held. A reconstruction may have been missed.", "The remaining notes are on the crystal's structure and ground state.", "r²SCAN puts Cu's and Ag's filled d levels too high, so such a compound's gap is typically 0.8 to 1.5 eV too narrow, and can close."], "structure": {"origin_choice": 2, "cell": {"a": 3.717, "c": 13.532}, "sites": [["Ag", "2c", 0.25, 0.25, 0.0759], ["La", "2c", 0.25, 0.25, 0.3923], ["Ti", "2c", 0.25, 0.25, 0.7739], ["O", "2c", 0.25, 0.25, 0.5692], ["O", "2c", 0.25, 0.25, 0.9046], ["O", "4f", 0.75, 0.25, 0.2649]], "relaxed_in": "r²SCAN", "starting_structure": "a measured one from the Crystallography Open Database", "slab": {"atoms": 56, "thickness_A": 27.1, "surface_cell": {"a": 3.72, "b": 7.43, "gamma": 90.0}}}, "values": {"surface_energy_J_per_m2": 0.52, "ionisation_energy_eV": 5.69, "electron_affinity_eV": 3.76, "ionisation_energy_hse06_eV": 6.4, "electron_affinity_hse06_eV": 3.33, "gap_at_face_eV": 1.8, "filled_surface_states_above_valence_top_eV": 0.13, "tensile_surface_stress_averaged_over_directions_N_per_m": 1.6, "outer_atoms_move_out_from_slab_middle_A": {"Ag": -0.12}}, "ground_state": {"method": "r²SCAN", "program": "dft", "energy_above_hull_meV_per_atom": 83, "magnetic_order": "none"}, "notes_on_the_results": {"notes": ["Relaxing doubles the face's cell."]}, "run_times": {"this_property": ["The learned potential PET-OMat, first guess at the structure, which DFT may not use (14 atoms): 10 s on 4 vCPUs (AMD EPYC).", "The learned potential PET-OMat, screening and relaxations of candidate slabs, 3 runs (at most 128 atoms): from 92 s (1 face) to 13 min (12 faces) on 16 vCPUs (AMD EPYC), summing to 18 min.", "r²SCAN relaxation in a fixed cell, 6 runs (cell with vacuum): from 20 s (28 atoms, 15 k-points, 8 steps) to 5.0 min (140 atoms, 6 k-points, 13 steps) on 16 vCPUs (AMD EPYC), summing to 9.1 min.", "r²SCAN single point, 6 runs: from 14 s (14 atoms, 84 k-points) to 31 s (28 atoms, 18 k-points, cell with vacuum) on 4 vCPUs (AMD EPYC), summing to 2.4 min.", "r²SCAN single point, 6 runs (cell with vacuum): from 20 s (42 atoms, 12 k-points) to 86 s (140 atoms, 6 k-points) on 16 vCPUs (AMD EPYC), summing to 4.1 min.", "r²SCAN single point with band energies, 3 runs (cell with vacuum): from 49 s (56 atoms, 18 k-points, bands at 26 k-points) to 3.5 min (140 atoms, 6 k-points, bands at 17 k-points) on 16 vCPUs (AMD EPYC), summing to 5.5 min.", "r²SCAN single point with band energies, 2 runs (14 atoms, bands at 1 k-point): 8 s (50 k-points) and 9 s (36 k-points) on 4 vCPUs (AMD EPYC).", "HSE06 single point with band energies (14 atoms, 50 k-points, bands at 3 k-points): 22 s on 16 vCPUs (AMD EPYC).", "HSE06 single point, 2 runs (cell with vacuum): 4.5 min (28 atoms, 8 k-points) and 6.4 min (42 atoms, 4 k-points) on 16 vCPUs (AMD EPYC).", "HSE06 single point (84 atoms, 2 k-points, cell with vacuum): 2.1 min on 16 vCPUs (AMD EPYC).", "Together these used 14 vCPU-hours.", "These runs were for 3 cuts of its faces together."]}}